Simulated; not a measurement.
{"formula": "NaNS2O4F2", "space_group": "P2_1/c", "property": "band gap", "method": {"name": "HSE06, without phonons or spin–orbit coupling, but for the values that name the coupling", "program": "dft"}, "structure": {"cell": {"a": 7.424, "b": 9.132, "c": 8.859, "beta": 106.33}, "sites": [["Na", "4e", 0.2552, 0.013, 0.4364], ["N", "4e", 0.3204, 0.6993, 0.1421], ["S", "4e", 0.122, 0.725, 0.6103], ["S", "4e", 0.4893, 0.2247, 0.7688], ["O", "4e", -0.0151, 0.6656, 0.0451], ["O", "4e", 0.0951, 0.6319, 0.7314], ["O", "4e", 0.3408, 0.1727, 0.2541], ["O", "4e", 0.4933, 0.14, 0.6329], ["F", "4e", 0.1177, 0.6188, 0.4696], ["F", "4e", 0.4605, 0.1062, 0.8891]], "relaxed_in": "r²SCAN", "starting_structure": "a measured one from the Crystallography Open Database"}, "values": {"band_gap_eV": 7.64, "gap_type": "direct", "valence_top_at": "Γ", "conduction_bottom_at": "Γ", "least_direct_gap_eV": 7.64, "band_gap_with_spin_orbit_eV": 7.64}, "ground_state": {"method": "r²SCAN", "program": "dft", "energy_above_hull_meV_per_atom": 109, "band_gap_eV": 6.52, "magnetic_order": "none"}, "notes_on_the_results": {"notes": ["Spin–orbit coupling doesn't change the gap in r²SCAN on this structure, and so is taken not to change HSE06's."], "on_the_method": {"known_error": "In our tests on 19 crystals other than halides to which it gave over 6 eV, HSE06 missed the measured gap, mostly an edge of absorption, by 0.65 eV on average, and was usually too narrow."}}, "run_times": {"this_property": ["HSE06 single point with band energies (40 atoms, 12 k-points, bands at 6 k-points): 32 s on 16 vCPUs (AMD EPYC).", "r²SCAN+SOC single point with band energies (40 atoms, 20 k-points, with a search for the band edges over many further k-points): 38 s on 16 vCPUs (AMD EPYC).", "Together these used 19 vCPU-minutes.", "Of these, the runs added for a study of the band edges with spin–orbit coupling (methods run: r²SCAN+SOC) used 10 vCPU-minutes.", "A calculation may also rest on runs that weren't added for it."]}}